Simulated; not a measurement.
{"formula": "Ti4AuAlN2", "space_group": "P-6m2", "property": "plasma frequency and Fermi velocity", "method": {"name": "r²SCAN", "program": "The DFT code and BoltzTraP2 26.3.1", "known_error": "In our tests on 28 metals, its plasma frequencies missed the measured ones by 13% in the median and were mostly too high, most of all in the magnets Fe and FeSn, at 1.7 and 2.6 times the measured."}, "notes": ["BoltzTraP2 interpolated the bands from 156 irreducible k-points. The sums over the Fermi surface are at 300 K, without spin–orbit coupling. The plasma frequency is Drude's, unscreened. All electrons are taken to have one mean free path λ, which isn't calculated. Correlations that make electrons heavier are left out."], "values": {"plasma_frequency_eV": 2.68, "rms_fermi_velocity_1e5_m_per_s": 2.67, "resistivity_times_mean_free_path_1e-16_ohm_m2": 21.1, "lowest_plasma_frequency_eV": 2.23, "highest_plasma_frequency_eV": 2.87, "resistivity_times_mean_free_path_along_best_axis_1e-16_ohm_m2": 19.4, "resistivity_times_mean_free_path_along_worst_axis_1e-16_ohm_m2": 25.7}, "structure": {"cell": {"a": 2.998, "c": 13.56}, "sites": [["Ti", "2g", 0, 0, 0.3358], ["Ti", "2h", "1/3", "2/3", 0.1665], ["Au", "1a", 0, 0, 0], ["Al", "1d", "1/3", "2/3", 0.5], ["N", "2i", "2/3", "1/3", 0.2498]], "relaxed_in": "r²SCAN", "starting_structure": "a calculated one from the Open Quantum Materials Database"}, "ground_state": {"method": "r²SCAN", "program": "dft", "energy_above_hull_meV_per_atom": 23, "magnetic_order": "none"}, "notes_on_the_results": {"notes": ["The plasma frequency is 2.87 eV in the ab plane and 2.23 along c, with a root mean square of 2.68. On their own k-mesh, these sums have 0.51 states per eV and atom at the Fermi level.", "The resistivity times λ is 19.4 × 10⁻¹⁶ Ω m² in the ab plane and 25.7 along c, with a harmonic mean of 21.1."]}, "run_times": {"this_property": ["r²SCAN single point with band energies, 2 runs (8 atoms, 507 k-points): 15 s (bands at 90 k-points) and 19 s (bands at 156 k-points) on 4 vCPUs (AMD EPYC).", "r²SCAN single point with band energies (8 atoms, 507 k-points, bands at 320 k-points): 12 s on 16 vCPUs (AMD EPYC).", "BoltzTraP2, band interpolation and Boltzmann transport, 2 runs (8 atoms, 6 bands): 4 s (90 irreducible k-points) and 4 s (156 irreducible k-points) on 4 vCPUs (AMD EPYC).", "Together these used 6.0 vCPU-minutes."]}}